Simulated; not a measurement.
{"formula": "Ag2W2O7", "space_group": "P-1", "property": "point defect", "of": {"defect": "Cr on W's site", "site": ["W", "2i", 0.2321, 0.2465, 0.7239]}, "method": {"name": "HSE06 supercell at one k-point, with the atoms held where r²SCAN left them after a search in PBEsol, and corrected for its size", "program": "VASP 6.6.1, with our DFT code for the band gap and the permittivities, and pydefect 0.10.1 for the correction", "known_error": "Twelve levels of V to Ni in five semiconductors, none an oxide or halide, lay 0.2 eV too near the valence band on average and up to 0.75."}, "notes": ["An electron that might trap itself beside it wasn't sought.", "The remaining notes are on the crystal's structure and ground state.", "r²SCAN puts Cu's and Ag's filled d levels too high, so such a compound's gap is typically 0.8 to 1.5 eV too narrow, and can close."], "caution": "Some of these results are doubtful; see the notes after them.", "values": {"stable_charges": null, "transition_levels": null}, "structure": {"cell": {"a": 6.014, "b": 7.084, "c": 7.605, "alpha": 72.55, "beta": 85.53, "gamma": 76.52}, "sites": [["Ag", "2i", 0.2212, 0.2132, 0.2452], ["Ag", "2i", 0.2237, 0.835, 0.539], ["W", "2i", 0.2321, 0.2465, 0.7239], ["W", "2i", 0.2254, 0.7906, 0.046], ["O", "2i", 0.0733, 0.7865, 0.2954], ["O", "2i", 0.1075, 0.1426, 1.0018], ["O", "2i", 0.1654, 0.5052, 0.6983], ["O", "2i", 0.2771, 0.5361, 0.0686], ["O", "2i", 0.2987, 0.9016, 0.8046], ["O", "2i", 0.3424, 0.2271, 0.5051], ["O", "2i", 0.482, 0.816, 0.1536]], "relaxed_in": "r²SCAN", "starting_structure": "a measured one from the Crystallography Open Database"}, "ground_state": {"method": "r²SCAN", "program": "our DFT code", "energy_above_hull_meV_per_atom": 0, "magnetic_order": "none"}, "notes_on_the_results": {"notes": ["Charges from +2 to −2 were calculated, in a supercell of 88 atoms whose images lie 10.1 Å apart. There, at one mean-value k-point, away from Γ, VASP relaxed 26 defect structures with PBEsol, and then, with r²SCAN, the best at each charge that the defect held. A relaxation stops, often at its first step in the second functional, once it is predicted to gain under 4 meV more in the first or 8 meV in the second, and that gain is counted. One that runs out of steps may have up to 50 meV left. The size correction (after Kumagai and Oba) uses a static permittivity of 10 to 21 by axis. Of two sites it is on the one that is lowest at a charge of 0, by 0.02 eV in PBEsol. Its other charges were started only there, and on another site its levels may differ.", "VASP then ran HSE06 on four of the defect's structures and on the perfect cell, with the atoms held. Those are the states that were stable in r²SCAN or might become so, with any other spin that lay lowest in PBEsol but that neither of the two could hold, and the hybrid hasn't tested any other charge. The valence-band top is the perfect cell's highest level, moved by r²SCAN's step from its k-point to the true top, and the gap of 2.9 eV is HSE06's by our DFT code. These values leave out spin–orbit coupling, which narrows the ground state's gap by 0.03 eV.", "Its levels in HSE06 aren't settled, since not every run finished soundly.", "Counting from the valence-band top, the study from r²SCAN's energies, in the same gap, has (+1/0) at 0.24 eV; (0/−1) at 1.44 eV; (−1/−2) at 2.47 eV. That study's energy at a charge of +1 isn't plain r²SCAN's, whose self-interaction tends to spread a carrier. The trapped hole's energy is taken from its orbital, as calculated in the same structure without that carrier. Not all of that study's levels are settled.", "These further numbers aren't settled. By HSE06's own states, at 0, −1 and −2, (0/−1) lies 0.90 eV above the valence-band top, and (−1/−2) lies 0.68 eV below the conduction-band bottom.", "The remaining notes are on the crystal's structure and ground state.", "The crystal's relaxation moved far from the starting structure."]}, "run_times": {"this_property": ["Our DFT code, r²SCAN single point (22 atoms, 36 k-points): 13 s on 4 vCPUs (Intel Xeon 6975P-C).", "Our DFT code, HSE06 single point with band energies (22 atoms, 36 k-points, bands at 1 k-point): 2.8 min on 16 vCPUs (AMD EPYC).", "Our DFT code, r²SCAN single point with band energies (22 atoms, 72 k-points, bands at 4 k-points): 19 s on 4 vCPUs (AMD EPYC 9R45).", "Our DFT code, r²SCAN DFPT Γ-point phonons, permittivity and Born charges with their ground state (22 atoms, 60 k-points, further k-points of its own for the field's response): 10 s on one H100 GPU.", "pydefect, finite-size charge corrections, 34 runs: 2 to 6 s each on 4 vCPUs, summing to 1.9 min.", "Its runs, timed or not, include those on the perfect crystal, and the semilocal search for the defect's structures."]}}